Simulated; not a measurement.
{"formula": "Nd2O2Se", "space_group": "P-3m1", "property": "phonon spectrum", "method": {"name": "harmonic phonons by finite displacements in r²SCAN", "program": "Our DFT code for the forces and phonopy 4.13 for the interpolation, with our own scripts for the force constants and sums", "known_error": "In our tests of r²SCAN on insulators without moments, the highest optical frequency at Γ, without any longitudinal shift, was typically 1.3% from the measured one (91 crystals) and the entropy at 298 K 1.2% (62), with nine in ten within about 6 and 4%, but one soft polar mode was 30% too low."}, "notes": ["The force constants are from frozen waves at 13 distinct wavevectors, on a superlattice that is at least 16 Å across.", "The LO–TO splitting is from Born charges and ε∞ found by perturbation theory in our DFT code with r²SCAN.", "The optical frequencies at Γ are without the shift of the longitudinal modes.", "The sums over the modes are given whether or not the crystal survives to each temperature, and leave out anharmonicity and thermal expansion.", "The sums also lack the part of the 4f electrons that are held in the core.", "An instability between the calculated wavevectors could be missed, as could a weak one to a uniform strain.", "The Debye temperature is that of a Debye spectrum with the same mean frequency, and can lie far from the usual one, which rests on the sound waves.", "The dispersion's lines are in the reciprocal axes of the conventional cell, and run from Γ up to the wave that doubles the primitive cell. A point with * is interpolated, which is least sure for the lowest branches, and can make a real mode imaginary. At ζ = 0 the longitudinal modes have their shift for that direction.", "Our tests of these vibrations against measurement had no crystal with a partly filled 4f shell in the core.", "The remaining notes are on the crystal's structure and ground state.", "Nd is calculated as trivalent, with its 4f electrons held in the core, so their moment and levels are left out. Its PAW file is pslibrary's, regenerated with an added f projector that was set by agreement with VASP.", "The gap in r²SCAN is usually too narrow, but the 4f levels that are left out, above all Pr's and Tb's, can really lie inside a wide gap, and make the real one narrower still."], "caution": "The crystal's structure or ground state is in some doubt; see the notes after the results.", "structure": {"cell": {"a": 4.005, "c": 7.042}, "sites": [["Nd", "2d", "1/3", "2/3", 0.2885], ["O", "2d", "1/3", "2/3", 0.6255], ["Se", "1a", 0, 0, 0]], "relaxed_in": "r²SCAN", "starting_structure": "a measured one from the Crystallography Open Database"}, "values": {"has_imaginary_modes": false, "highest_frequency_cm-1": 534, "optical_frequencies_at_gamma_cm-1": [106, 106, 133, 133, 170, 200, 331, 331, 391, 391, 406, 425], "highest_longitudinal_frequency_at_gamma_cm-1": 534, "frequencies_at_zone_boundary_cm-1": {"A": [62, 62, 79, 79, 104, 134, 137, 137, 235, 337, 337, 386, 386, 424, 534], "L": [85, 94, 127, 128, 136, 151, 160, 183, 208, 293, 332, 345, 393, 462, 479], "M": [94, 111, 119, 119, 146, 152, 157, 188, 190, 293, 336, 339, 393, 450, 491]}, "dispersion_cm-1": {"(ζ, 0, 0)": {"ζ = 0": [0, 0, 0, 106, 106, 133, 151, 170, 200, 331, 391, 391, 406, 425, 471], "ζ = 1/8*": [33, 37, 61, 108, 119, 134, 153, 167, 195, 328, 367, 390, 412, 427, 475], "ζ = 1/4": [61, 70, 112, 114, 139, 140, 154, 163, 186, 312, 343, 387, 392, 446, 481], "ζ = 3/8*": [83, 98, 113, 134, 144, 148, 154, 178, 185, 297, 331, 360, 394, 451, 487], "ζ = 1/2": [94, 111, 119, 119, 146, 152, 157, 188, 190, 293, 336, 339, 393, 450, 491]}, "(ζ, ζ, 0)": {"ζ = 0": [0, 0, 0, 106, 106, 133, 151, 170, 200, 331, 391, 391, 406, 425, 471], "ζ = 1/6*": [72, 81, 118, 125, 134, 150, 152, 163, 183, 312, 337, 371, 398, 455, 475], "ζ = 1/4": [98, 111, 118, 140, 152, 155, 156, 176, 181, 290, 326, 344, 405, 469, 469], "ζ = 1/3*": [111, 111, 123, 149, 149, 156, 168, 179, 179, 281, 328, 328, 410, 469, 469], "ζ = 1/2": [94, 111, 119, 119, 146, 152, 157, 188, 190, 293, 336, 339, 393, 450, 491]}, "(0, 0, ζ)": {"ζ = 0": [0, 0, 0, 106, 106, 133, 133, 200, 211, 331, 331, 391, 391, 425, 534], "ζ = 1/8*": [19, 19, 30, 103, 103, 134, 134, 188, 219, 332, 332, 390, 390, 425, 534], "ζ = 1/4": [36, 36, 60, 96, 96, 136, 136, 169, 228, 334, 334, 388, 388, 424, 534], "ζ = 3/8*": [52, 52, 86, 86, 87, 137, 137, 149, 233, 336, 336, 387, 387, 424, 534], "ζ = 1/2": [62, 62, 79, 79, 104, 134, 137, 137, 235, 337, 337, 386, 386, 424, 534]}}, "density_of_states": {"bin_width_cm-1": 40, "percent_of_modes": [0, 4, 16, 26, 12, 1, 0, 6, 12, 7, 3, 9, 3, 0]}, "mean_frequency_cm-1": 236, "mean_frequency_by_element_cm-1": {"Nd": 140, "O": 378, "Se": 144}, "debye_temperature_of_the_mean_frequency_K": 453, "widest_gap_cm-1": 43, "branch_groups": [{"branches": 9, "range_cm-1": [0, 235], "kinetic_energy_percent": {"Nd": 64, "Se": 33}}, {"branches": 6, "range_cm-1": [278, 534], "kinetic_energy_percent": {"O": 96}}], "zero_point_energy_meV_per_atom": 43.9, "vibrational_free_energy_meV_per_atom": {"50 K": 44, "100 K": 41, "200 K": 26, "298 K": 2, "600 K": -112, "1000 K": -322}, "vibrational_entropy_J_per_K_mol_atoms": {"50 K": 2.3, "100 K": 8.3, "200 K": 19.4, "298 K": 27.6, "600 K": 43.9, "1000 K": 56.3}, "isochoric_heat_capacity_J_per_K_mol_atoms": {"50 K": 5.4, "100 K": 12.3, "200 K": 19.2, "298 K": 21.9, "600 K": 24.1, "1000 K": 24.6}, "isochoric_specific_heat_at_298_K_J_per_g_K": 0.274, "mean_on_site_force_constant_N_per_m": {"Nd": 196, "O": 141, "Se": 103}, "rms_displacement_along_one_axis_at_298_K_Å": {"Nd": 0.067, "O": 0.079, "Se": 0.077}, "rms_displacement_along_one_axis_at_0_K_Å": {"Nd": 0.031, "O": 0.056, "Se": 0.04}, "rms_displacement_by_axis_at_298_K_Å": {"Nd": {"c": 0.067, "perpendicular to c": 0.067}, "O": {"c": 0.077, "perpendicular to c": 0.08}, "Se": {"c": 0.071, "perpendicular to c": 0.079}}}, "ground_state": {"method": "r²SCAN", "program": "our DFT code", "energy_above_hull_meV_per_atom": 0, "magnetic_order_without_4f_moments": "none"}, "notes_on_the_results": {"notes": ["The zone's boundary is listed only where a wave doubles the cell. The softest mode there has 92% of its kinetic energy on Nd, and moves the atoms mostly perpendicular to c. Nd moves furthest.", "The remaining notes are on the crystal's structure and ground state.", "Learned potentials relaxed some other structures of this formula and put them higher, and DFT didn't calculate them, so one may still be lower."]}, "run_times": {"this_property": ["Our DFT code, r²SCAN single point, 22 runs: from 12 s (5 atoms, 192 k-points) to 66 s (10 atoms, 96 k-points) on 4 vCPUs (AMD EPYC), summing to 14 min.", "Our DFT code, r²SCAN single point, 44 runs (20 atoms, 48 k-points): 18 to 36 s each on 16 vCPUs (AMD EPYC), summing to 19 min.", "Our DFT code, r²SCAN DFPT permittivity and Born charges with their ground state (5 atoms, 144 k-points, 144-point k-mesh for the field's response in a reduced basis, 600-point k-mesh for the sum of the electric susceptibility): 87 s on 4 vCPUs (AMD EPYC).", "phonopy, phonon spectrum and thermal properties from given force constants (5 atoms): 3 s on 4 vCPUs (AMD EPYC).", "phonopy, phonon density of states from given force constants (5 atoms): 2 s on 4 vCPUs (AMD EPYC).", "phonopy, phonon dispersion from given force constants (5 atoms): 2 s on 4 vCPUs (AMD EPYC).", "Together these used 6.1 vCPU-hours."]}}